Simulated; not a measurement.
{"material": "amorphous SiO₂/largely crystalline HfO₂ with an oxide layer of 75% Ti and 25% Ta", "family": "dipole layers between amorphous silica and largely crystalline hafnia", "design": {"dopant": "Ti", "codopant": "Ta", "share": 25}, "added_cations_1e14_per_cm2": {"Ta": 1.81, "Ti": 5.44}, "method": "Learned potentials made this structure. NEP89 quenched the two films, and PET-MAD relaxed them, and then, with every mass set to 25 u, melted the middle of the stack at 5000 K, held it at 3200 K for 4.5 ps, cooled it to 1400 K in 9 ps and then to 100 K, and relaxed it. r²SCAN at 500 eV (PAW, Γ point, dipole correction) then relaxed it for up to 12 steps, towards 0.12 eV/Å. Atoms tagged 0 stayed where the potentials put them, and those tagged 2 moved as one body. The undoped stacks' and crystalline oxides' values were calculated beforehand in the DFT code, with the same PAW files. A threshold shift is the vacuum step of a blank, which is the same stack with a layer of HfO₂, less this stack's.", "check_against_measurements": "This method missed its check: for six elements, differences between mean shifts were 0.32 V off, where 0.25 was allowed and predicting no change gives 0.44. That supports a large change's direction, and not its size. The other quantities are unchecked. Measured with Ti alone, in other stacks: about +0.25 V for 1 nm of its oxide (Maeng et al., Applied Physics Letters 96, 082905, 2010).", "limits": "There is no silicon channel, gate metal or fixed charge, and the layer was put at the interface by hand. The potentials have no explicit long-range electrostatics. PET-MAD's energies favour large dipoles more than r²SCAN's do, so it probably exaggerates differences between layers. The slab's free faces can set its gap. The melt's height is fixed by an assumed volume for each oxide, which the added thickness mostly repeats.", "note": "This is one small glass. Its step scatters from glass to glass by 0.6 to 1.2 V, depending on the layer, so only the mean of many is a prediction. A state's shares are as the DFT code divides it among the atoms, and another division would give other shares.", "zero_of_the_shifts": "The blank only adds HfO₂ to HfO₂, which should shift nothing, yet its vacuum step lies 0.26 ± 0.05 V from that of the stack with no layer, for an unknown cause. So the zero of these shifts is unsure by about that much, and those from the blank were mostly more negative than the measured ones.", "threshold_shift_of_all_cells_V": {"mean": -0.002, "standard_error": 0.066, "cells": 128, "mean_from_the_stack_with_no_layer": 0.263}, "r2SCAN": {"vacuum_step_hafnia_less_silica_eV": -1.599, "slab_gap_eV": 3.009, "highest_filled_state_shares": {"O": 0.95, "Si": 0.0, "Hf": 0.05, "Ta": 0.0, "Ti": 0.0}, "lowest_empty_state_shares": {"O": 0.2, "Si": 0.0, "Hf": 0.03, "Ta": 0.02, "Ti": 0.76}, "threshold_shift_V": 0.006, "largest_force_left_eV_per_angstrom": 0.061, "dopants": {"Ta": {"effective_coordination_number": 5.24, "oxygen_bond_angstrom": 1.955, "share_of_its_oxygens_on_Si": 0.2, "share_of_its_oxygens_on_Hf": 0.6}, "Ti": {"effective_coordination_number": 4.46, "oxygen_bond_angstrom": 1.874, "share_of_its_oxygens_on_Si": 0.22, "share_of_its_oxygens_on_Hf": 0.57}}, "Si_O_Si_bridges": 44, "oxygens_on_one_Si": 8, "O_O_bonds": 0}, "structure_from_the_learned_potentials": {"cell_angstrom": [10.5, 10.5, 29.0], "elements": "O O O Si O Si O Si O O O Si Si O Si O Si O O Si O O O Si Si O O O Si Si O Si O Si O Si O Si O Si O O Si O Si O O O O Si O O O O O O O O O O Si O Si O Si O O O O O Si O O O O O Hf O Hf Hf Hf Hf O O O O Hf O O Hf O O Hf O O Hf O O Hf O O O Hf O O O O Hf O Hf Hf O O O Hf O Hf O Hf O Hf O O Hf O O O O O O O O O O Hf Hf O Hf O Hf O O Hf O O Ta Ti Ti O O O O O Ti O Ti O O O O O Ti O O O O O Ti Ta", "tags": "0001011001011100000101101101110001101010100110110100101011000011010100011111211122112121222222122211211121212212221112121112222121121121221221121111111111111111111111111", "positions_angstrom": [[5.747, 2.725, 7.575], [1.735, 3.892, 5.606], [0.318, 4.396, 7.753], [6.485, 2.777, 9.031], [6.294, 5.914, 7.435], [4.536, 6.187, 12.776], [1.278, 3.9, 10.289], [0.259, 4.372, 6.126], [9.318, 0.576, 5.345], [5.866, 6.893, 12.121], [5.131, 6.697, 5.339], [1.995, 7.521, 13.479], [0.533, 4.973, 9.239], [9.854, 10.11, 12.2], [8.843, 1.992, 6.005], [10.344, 5.91, 5.722], [7.461, 5.685, 8.537], [9.013, 8.357, 5.985], [1.593, 8.544, 7.709], [6.75, 10.278, 10.263], [6.5, 4.325, 5.384], [5.664, 9.206, 9.671], [8.543, 6.626, 12.41], [5.953, 2.95, 5.986], [1.504, 8.04, 9.249], [8.147, 9.424, 10.268], [3.918, 0.04, 8.572], [9.664, 4.876, 10.182], [9.948, 6.258, 13.127], [4.241, 8.972, 8.926], [9.634, 3.344, 5.515], [9.035, 6.769, 6.187], [1.346, 0.962, 8.377], [10.468, 3.945, 11.315], [2.214, 9.084, 13.8], [6.416, 5.857, 5.806], [0.304, 8.762, 10.078], [2.049, 9.017, 6.226], [5.489, 3.151, 10.264], [10.226, 0.905, 8.408], [7.26, 6.455, 9.951], [4.352, 7.884, 7.678], [3.193, 3.701, 6.335], [1.224, 6.436, 9.24], [7.222, 6.174, 11.556], [0.735, 9.336, 5.369], [3.129, 6.963, 12.464], [2.046, 6.688, 14.938], [9.304, 1.963, 7.574], [5.694, 3.697, 11.784], [8.743, 6.346, 7.759], [9.842, 10.011, 7.681], [0.136, 4.884, 12.607], [4.4, 3.028, 5.422], [6.928, 1.215, 9.429], [3.531, 5.275, 6.816], [4.459, 4.681, 12.143], [2.993, 8.404, 9.834], [7.236, 1.981, 5.67], [2.794, 10.474, 6.334], [9.833, 9.723, 6.081], [7.792, 6.409, 5.231], [9.685, 9.806, 10.617], [9.273, 1.889, 16.435], [3.943, 6.858, 6.442], [9.86, 0.786, 9.948], [7.516, 4.09, 8.854], [7.069, 4.573, 11.821], [2.828, 7.73, 5.628], [3.059, 2.506, 7.457], [2.815, 0.906, 7.686], [6.393, 0.071, 11.837], [4.195, 9.982, 18.143], [6.312, 0.013, 15.464], [7.034, 5.316, 18.774], [2.223, 0.324, 19.634], [0.477, 5.647, 23.338], [2.787, 7.518, 17.736], [8.899, 4.287, 18.357], [0.484, 1.502, 19.617], [2.228, 8.311, 22.234], [7.476, 5.648, 23.338], [7.398, 2.815, 18.112], [3.966, 2.576, 18.135], [7.477, 6.9, 21.755], [5.871, 0.254, 19.955], [9.226, 8.311, 22.236], [5.734, 2.793, 20.097], [7.474, 4.176, 21.95], [5.723, 3.06, 22.24], [0.475, 9.426, 21.951], [9.224, 4.5, 23.766], [7.477, 0.395, 23.344], [7.474, 1.649, 21.763], [0.908, 2.746, 17.957], [0.476, 0.394, 23.345], [5.731, 9.748, 23.766], [2.226, 4.497, 23.768], [2.431, 4.106, 18.613], [2.139, 2.833, 20.161], [7.479, 9.428, 21.947], [5.699, 7.804, 20.166], [7.542, 7.017, 19.739], [2.711, 4.99, 16.677], [5.721, 1.692, 23.717], [4.263, 5.06, 19.077], [2.224, 6.94, 23.706], [0.458, 6.884, 19.568], [5.726, 6.942, 23.708], [3.975, 5.647, 23.336], [4.004, 6.548, 16.169], [3.972, 4.174, 21.948], [9.224, 9.746, 23.769], [9.228, 1.69, 23.717], [2.162, 9.466, 18.099], [9.221, 8.182, 20.103], [5.603, 3.802, 18.246], [2.223, 1.687, 23.719], [5.88, 9.145, 17.06], [5.723, 4.502, 23.762], [4.151, 1.142, 19.653], [0.337, 5.359, 17.73], [9.14, 9.634, 16.256], [2.224, 3.057, 22.243], [0.476, 6.899, 21.753], [3.976, 6.9, 21.753], [2.228, 9.745, 23.764], [5.544, 5.029, 16.569], [9.228, 6.94, 23.71], [9.213, 0.241, 19.633], [2.208, 8.218, 20.065], [0.476, 1.647, 21.761], [2.025, 5.661, 19.78], [0.833, 3.516, 15.512], [9.224, 3.059, 22.242], [3.874, 7.003, 19.496], [3.973, 1.648, 21.761], [5.729, 8.311, 22.234], [9.286, 5.688, 19.738], [3.978, 0.394, 23.344], [3.98, 9.427, 21.95], [9.314, 2.833, 19.959], [7.452, 1.363, 19.61], [0.476, 4.174, 21.951], [4.634, 6.136, 14.358], [0.873, 5.309, 15.903], [9.229, 9.415, 18.222], [9.711, 1.164, 13.097], [8.407, 5.192, 16.646], [4.335, 0.514, 13.836], [8.096, 1.055, 14.006], [7.711, 8.054, 18.0], [9.917, 2.561, 11.931], [6.104, 0.83, 13.452], [0.271, 8.324, 18.105], [6.95, 6.284, 16.807], [0.438, 1.159, 14.413], [0.525, 7.428, 12.826], [0.375, 0.297, 17.847], [5.232, 7.247, 17.765], [2.214, 0.298, 16.254], [8.072, 0.488, 15.97], [4.171, 8.721, 15.745], [7.396, 0.098, 17.786], [5.872, 2.525, 12.89], [6.614, 7.636, 15.734], [10.013, 6.024, 14.744], [3.274, 10.026, 14.883], [0.609, 1.638, 16.284]]}, "structure_after_r2SCAN": {"cell_angstrom": [10.5, 10.5, 29.0], "elements": "O O O Si O Si O Si O O O Si Si O Si O Si O O Si O O O Si Si O O O Si Si O Si O Si O Si O Si O Si O O Si O Si O O O O Si O O O O O O O O O O Si O Si O Si O O O O O Si O O O O O Hf O Hf Hf Hf Hf O O O O Hf O O Hf O O Hf O O Hf O O Hf O O O Hf O O O O Hf O Hf Hf O O O Hf O Hf O Hf O Hf O O Hf O O O O O O O O O O Hf Hf O Hf O Hf O O Hf O O Ta Ti Ti O O O O O Ti O Ti O O O O O Ti O O O O O Ti Ta", "tags": "0001011001011100000101101101110001101010100110110100101011000011010100011111211122112121222222122211211121212212221112121112222121121121221221121111111111111111111111111", "positions_angstrom": [[5.747, 2.725, 7.575], [1.735, 3.892, 5.606], [0.318, 4.396, 7.753], [6.466, 2.808, 9.039], [6.294, 5.914, 7.435], [4.502, 6.413, 12.664], [1.197, 3.983, 10.317], [0.259, 4.372, 6.126], [9.318, 0.576, 5.345], [5.827, 7.1, 11.994], [5.131, 6.697, 5.339], [1.962, 7.791, 13.263], [0.508, 5.031, 9.216], [9.847, 10.179, 12.208], [8.843, 1.992, 6.005], [10.344, 5.91, 5.722], [7.461, 5.685, 8.537], [9.013, 8.357, 5.985], [1.593, 8.544, 7.709], [6.729, 10.32, 10.264], [6.5, 4.325, 5.384], [5.668, 9.23, 9.663], [8.497, 6.868, 12.303], [5.953, 2.95, 5.986], [1.499, 8.071, 9.25], [8.131, 9.477, 10.295], [3.918, 0.04, 8.572], [9.608, 5.01, 10.111], [9.902, 6.474, 12.996], [4.246, 8.978, 8.92], [9.634, 3.344, 5.515], [9.035, 6.769, 6.187], [1.346, 0.962, 8.377], [10.347, 4.077, 11.277], [2.144, 9.371, 13.515], [6.416, 5.857, 5.806], [0.294, 8.804, 10.064], [2.049, 9.017, 6.226], [5.485, 3.261, 10.261], [10.226, 0.905, 8.408], [7.22, 6.539, 9.881], [4.352, 7.884, 7.678], [3.193, 3.701, 6.335], [1.231, 6.471, 9.222], [7.182, 6.358, 11.487], [0.735, 9.336, 5.369], [3.101, 7.166, 12.304], [2.01, 7.071, 14.771], [9.304, 1.963, 7.574], [5.681, 3.887, 11.75], [8.743, 6.346, 7.759], [9.842, 10.011, 7.681], [-0.038, 5.014, 12.577], [4.4, 3.028, 5.422], [6.904, 1.255, 9.433], [3.531, 5.275, 6.816], [4.445, 4.876, 12.102], [2.988, 8.433, 9.827], [7.236, 1.981, 5.67], [2.794, 10.474, 6.334], [9.833, 9.723, 6.081], [7.792, 6.409, 5.231], [9.678, 9.842, 10.632], [9.239, 2.36, 16.257], [3.943, 6.858, 6.442], [9.859, 0.809, 9.945], [7.516, 4.09, 8.854], [7.049, 4.768, 11.812], [2.828, 7.73, 5.628], [3.059, 2.506, 7.457], [2.815, 0.906, 7.686], [6.343, 0.178, 11.814], [4.142, 10.501, 17.992], [6.225, 0.475, 15.342], [6.982, 5.846, 18.664], [2.176, 0.864, 19.475], [0.431, 6.236, 23.182], [2.722, 8.014, 17.593], [8.835, 4.842, 18.235], [0.449, 2.035, 19.464], [2.182, 8.901, 22.077], [7.43, 6.237, 23.182], [7.355, 3.351, 17.947], [3.931, 3.112, 17.996], [7.432, 7.489, 21.598], [5.805, 0.822, 19.816], [9.18, 8.9, 22.08], [5.695, 3.361, 19.948], [7.429, 4.765, 21.794], [5.678, 3.649, 22.084], [0.43, 10.016, 21.794], [9.179, 5.089, 23.609], [7.432, 0.985, 23.188], [7.428, 2.238, 21.606], [0.94, 3.184, 17.787], [0.431, 0.984, 23.188], [5.685, 10.338, 23.609], [2.18, 5.087, 23.611], [2.385, 4.635, 18.469], [2.104, 3.376, 20.014], [7.433, 10.018, 21.791], [5.656, 8.371, 20.008], [7.489, 7.569, 19.581], [2.689, 5.451, 16.534], [5.675, 2.281, 23.56], [4.214, 5.608, 18.916], [2.179, 7.529, 23.549], [0.438, 7.426, 19.44], [5.68, 7.532, 23.552], [3.929, 6.237, 23.18], [3.964, 7.022, 16.02], [3.927, 4.764, 21.792], [9.178, 10.336, 23.612], [9.182, 2.279, 23.56], [2.117, 9.978, 17.948], [9.16, 8.77, 19.936], [5.562, 4.343, 18.097], [2.178, 2.277, 23.562], [5.792, 9.673, 16.938], [5.678, 5.091, 23.606], [4.083, 1.704, 19.514], [0.317, 5.755, 17.58], [9.084, 10.118, 16.143], [2.178, 3.646, 22.087], [0.43, 7.488, 21.596], [3.931, 7.489, 21.596], [2.183, 10.335, 23.607], [5.518, 5.564, 16.451], [9.183, 7.53, 23.554], [9.153, 0.81, 19.486], [2.166, 8.772, 19.909], [0.43, 2.237, 21.605], [1.984, 6.2, 19.639], [0.862, 3.906, 15.327], [9.178, 3.649, 22.086], [3.836, 7.543, 19.346], [3.927, 2.238, 21.604], [5.683, 8.901, 22.078], [9.249, 6.277, 19.574], [3.933, 0.984, 23.187], [3.935, 10.017, 21.793], [9.285, 3.405, 19.799], [7.387, 1.915, 19.46], [0.43, 4.764, 21.794], [4.595, 6.493, 14.243], [0.864, 5.698, 15.754], [9.188, 9.93, 18.133], [9.665, 1.305, 12.992], [8.358, 5.739, 16.523], [4.234, 0.811, 13.668], [8.062, 1.296, 13.877], [7.653, 8.58, 17.844], [9.746, 2.689, 11.814], [6.041, 1.037, 13.383], [0.22, 8.83, 17.961], [6.91, 6.837, 16.661], [0.412, 1.479, 14.274], [0.527, 7.553, 12.573], [0.315, 0.78, 17.717], [5.17, 7.782, 17.616], [2.143, 0.702, 16.095], [8.029, 0.96, 15.847], [4.074, 9.175, 15.578], [7.321, 0.617, 17.652], [5.866, 2.744, 12.877], [6.523, 8.156, 15.572], [9.981, 6.391, 14.618], [3.11, 10.373, 14.658], [0.576, 2.072, 16.122]]}, "run_times": ["melt and quench of 2 cells with the learned potential PET-MAD, 64 runs (169 atoms): 2,321 to 8,262 s each on 4 vCPUs (AMD EPYC, Intel Xeon).", "r²SCAN relaxation, 128 runs (169 atoms): 108 to 1,834 s each on 16 vCPUs (AMD EPYC, Intel Xeon).", "HSE06 single point, 4 runs (169 atoms): 456 to 996 s each on 16 vCPUs (AMD EPYC, Intel Xeon)."]}